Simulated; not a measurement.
{"series": "Sr through openings in monolayer 1T-SnS₂", "what_changes": "the opening", "about": "These values are gathered from the members' own records, and the series may have further members that aren't given here. A pair of members is compared in the methods that have both. The methods disagree on it if two put it in opposite orders, each by more than any stated margin, and it's otherwise too close to tell if one is within that margin. Signs are counted likewise. A percentage is null where the mean size is within the margin. Agreement between methods doesn't show that they're right.", "quantities": [{"quantity": "the barrier for one neutral atom to pass through, from where it lands on the upper face (0 where it falls into the opening; a low one can hide a deep trap, as it leaves out the energy to get away), in eV", "methods_and_checks": ["Plane-wave PAW DFT in our DFT code, on a neutral, free-standing sheet. r²SCAN+rVV10 (in TaS₂ and NbS₂, rev-vdW-DF2) relaxed the minima and paths, which the learned potential PET-MAD-S 1.6 proposed, and the other functionals are single points at its structures. The barriers are unchecked, as we found no measured one for a metal's passage through a known opening. Against related measurements, mostly on supported sheets or bulk crystals, r²SCAN+rVV10 missed two of our marks. Taking a top under the free atom's energy plus 0.3 eV as passable, it gave 4 of 5 reported outcomes (3 of them inferred with DFT's help), but not the only one that was blocked, Au at bilayer silica. For K on graphene it gave a binding 46% (0.46 eV) stronger, and a height just over 7% lower, than those on graphite, against marks of 25% and 7%. It met our marks on 6 bond lengths in graphene's holes (1.2% off on average; 4 are EXAFS fits of N-doped carbon powders) and on adatoms' sites and magnetism (5 of 6 right, but not Co's site). The search can miss a lower path or minimum. A second one, with other random starts and twice the effort, moved 5 of 58 random cases' barriers by over 0.1 eV: one down by 0.4 eV (53%), and four up by 8 to 14%. Another learned potential led DFT to a barrier over 0.1 eV lower in 2 of 27 (by 4 to 5%), and to such a deeper minimum in 1 of 28 (by 7% of its binding). Cells about twice as large moved 10 barriers by 0.05 eV on average (1.5% of their mean, but 45% of the smallest), and their binding energies by up to 7%, though the cases that depend most on the k-mesh weren't among them. In 4 cases VASP, on the same structures, differed by up to 0.02 eV in the barrier (at most 8%) and up to 0.13 eV in the binding energy (29% of that one)."], "members": [{"member": "no defect", "note": "A trap lies on the path, out of which the atom has to climb about 2.6 eV in r²SCAN+rVV10, more than the barrier from above. The finer k-mesh moved r²SCAN+rVV10's binding energy from 4.26 to 4.01 eV, so it probably depends on the cell's size too. In the deepest minimum the Sn under the guest has moved 2.6 Å, out of the lower face, and keeps just half of its bonds. The landing is bound only 0.5% less in r²SCAN+rVV10.", "r²SCAN+rVV10": 2.39, "HSE06+rVV10": 2.38, "rev-vdW-DF2": 2.04, "RPBE": 1.65}, {"member": "one S vacancy in the upper face", "note": "A trap lies on the path, out of which the atom has to climb about 1.8 eV in r²SCAN+rVV10, more than the barrier from above. The highest hop stays outside the sheet, on one face, so the crossing itself is easier than the barrier.", "r²SCAN+rVV10": 1.13, "HSE06+rVV10": 1.16, "rev-vdW-DF2": 0.86, "RPBE": 0.78}, {"member": "two S vacancies, one in each face and as close as they can be", "note": "A trap lies on the path, out of which the atom has to climb about 2.3 eV in r²SCAN+rVV10, more than the barrier from above. The finer k-mesh moved r²SCAN+rVV10's barrier from 1.75 to 2.07 eV, so it probably depends on the cell's size too.", "r²SCAN+rVV10": 2.07, "HSE06+rVV10": 2.26, "rev-vdW-DF2": 1.79, "RPBE": 1.73}], "agreement": {"margin": 0.1, "all methods": {"on_each_member's_sign": {"agree": 3, "disagree": 0}, "on_each_pair's_order": {"agree": 2, "disagree": 0, "too_close_to_tell": 1}}, "HSE06+rVV10 against r²SCAN+rVV10": {"on_each_member's_sign": {"agree": 3, "disagree": 0}, "on_each_pair's_order": {"agree": 3, "disagree": 0}, "mean_difference": 0.07, "mean_absolute_difference_as_percent_of_the_mean_size": 4.1, "mean_absolute_difference_in_changes_between_members_as_percent_of_their_mean_size": 15.9}, "rev-vdW-DF2 against r²SCAN+rVV10": {"on_each_member's_sign": {"agree": 3, "disagree": 0}, "on_each_pair's_order": {"agree": 3, "disagree": 0}, "mean_difference": -0.3, "mean_absolute_difference_as_percent_of_the_mean_size": 16.1, "mean_absolute_difference_in_changes_between_members_as_percent_of_their_mean_size": 6.3}, "RPBE against r²SCAN+rVV10": {"on_each_member's_sign": {"agree": 3, "disagree": 0}, "on_each_pair's_order": {"agree": 2, "disagree": 0, "too_close_to_tell": 1}, "mean_difference": -0.477, "mean_absolute_difference_as_percent_of_the_mean_size": 25.6, "mean_absolute_difference_in_changes_between_members_as_percent_of_their_mean_size": 31.7}}}, {"quantity": "the atom's binding energy in the deepest minimum that was found at the opening with the sheet's atoms in their places, from the free atom (positive where it binds), in eV", "methods_and_checks": ["Plane-wave PAW DFT in our DFT code, on a neutral, free-standing sheet. r²SCAN+rVV10 (in TaS₂ and NbS₂, rev-vdW-DF2) relaxed the minima and paths, which the learned potential PET-MAD-S 1.6 proposed, and the other functionals are single points at its structures. The barriers are unchecked, as we found no measured one for a metal's passage through a known opening. Against related measurements, mostly on supported sheets or bulk crystals, r²SCAN+rVV10 missed two of our marks. Taking a top under the free atom's energy plus 0.3 eV as passable, it gave 4 of 5 reported outcomes (3 of them inferred with DFT's help), but not the only one that was blocked, Au at bilayer silica. For K on graphene it gave a binding 46% (0.46 eV) stronger, and a height just over 7% lower, than those on graphite, against marks of 25% and 7%. It met our marks on 6 bond lengths in graphene's holes (1.2% off on average; 4 are EXAFS fits of N-doped carbon powders) and on adatoms' sites and magnetism (5 of 6 right, but not Co's site). The search can miss a lower path or minimum. A second one, with other random starts and twice the effort, moved 5 of 58 random cases' barriers by over 0.1 eV: one down by 0.4 eV (53%), and four up by 8 to 14%. Another learned potential led DFT to a barrier over 0.1 eV lower in 2 of 27 (by 4 to 5%), and to such a deeper minimum in 1 of 28 (by 7% of its binding). Cells about twice as large moved 10 barriers by 0.05 eV on average (1.5% of their mean, but 45% of the smallest), and their binding energies by up to 7%, though the cases that depend most on the k-mesh weren't among them. In 4 cases VASP, on the same structures, differed by up to 0.02 eV in the barrier (at most 8%) and up to 0.13 eV in the binding energy (29% of that one)."], "members": [{"member": "no defect", "note": "In r²SCAN+rVV10 a minimum with an atom of the sheet out of its place lies 0.33 eV deeper. In its deepest minimum the guest has opened a bond of the sheet, and pushed one Sn 2.6 Å from its site. That minimum still counts, as each atom keeps at least half of its bonds. The finer k-mesh moved r²SCAN+rVV10's binding energy from 4.26 to 4.01 eV, so it probably depends on the cell's size too. In the deepest minimum the Sn under the guest has moved 2.6 Å, out of the lower face, and keeps just half of its bonds. The landing is bound only 0.5% less in r²SCAN+rVV10.", "r²SCAN+rVV10": 4.01, "HSE06+rVV10": 3.75, "rev-vdW-DF2": 3.67, "RPBE": 3.32}, {"member": "one S vacancy in the upper face", "note": "In r²SCAN+rVV10 a minimum with an atom of the sheet out of its place lies 0.46 eV deeper.", "r²SCAN+rVV10": 4.78, "HSE06+rVV10": 4.56, "rev-vdW-DF2": 4.42, "RPBE": 3.84}, {"member": "two S vacancies, one in each face and as close as they can be", "note": "In r²SCAN+rVV10 a minimum with an atom of the sheet out of its place lies 0.5 eV deeper. The finer k-mesh moved r²SCAN+rVV10's barrier from 1.75 to 2.07 eV, so it probably depends on the cell's size too.", "r²SCAN+rVV10": 4.78, "HSE06+rVV10": 4.57, "rev-vdW-DF2": 4.39, "RPBE": 3.83}], "agreement": {"margin": 0.1, "all methods": {"on_each_member's_sign": {"agree": 3, "disagree": 0}, "on_each_pair's_order": {"agree": 2, "disagree": 0, "too_close_to_tell": 1}}, "HSE06+rVV10 against r²SCAN+rVV10": {"on_each_member's_sign": {"agree": 3, "disagree": 0}, "on_each_pair's_order": {"agree": 2, "disagree": 0, "too_close_to_tell": 1}, "mean_difference": -0.23, "mean_absolute_difference_as_percent_of_the_mean_size": 5.1, "mean_absolute_difference_in_changes_between_members_as_percent_of_their_mean_size": 6.5}, "rev-vdW-DF2 against r²SCAN+rVV10": {"on_each_member's_sign": {"agree": 3, "disagree": 0}, "on_each_pair's_order": {"agree": 2, "disagree": 0, "too_close_to_tell": 1}, "mean_difference": -0.363, "mean_absolute_difference_as_percent_of_the_mean_size": 8.0, "mean_absolute_difference_in_changes_between_members_as_percent_of_their_mean_size": 6.5}, "RPBE against r²SCAN+rVV10": {"on_each_member's_sign": {"agree": 3, "disagree": 0}, "on_each_pair's_order": {"agree": 2, "disagree": 0, "too_close_to_tell": 1}, "mean_difference": -0.86, "mean_absolute_difference_as_percent_of_the_mean_size": 19.0, "mean_absolute_difference_in_changes_between_members_as_percent_of_their_mean_size": 33.8}}}]}